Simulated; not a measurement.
{"formula": "LaMg2Al9", "space_group": "R-3m", "property": "surface energy and work function", "of": {"face": "(0 0 0 1)", "terminations": ["Mg, with Al at 0.58 Å beneath it as cut", "3 Al, with LaAl2 at 2.21 Å beneath it as cut"]}, "method": {"name": "r²SCAN on a slab", "program": "dft", "known_error": "In our r²SCAN tests, work functions were 0.2 eV too low on average and up to 0.7 (37 faces of 16 crystals), and five elements' mean surface energies within 21% of measurement; compounds' are untested."}, "notes": ["The surface stress is rough: in our test on one face of a metal, it went from 0.8 to 1.9 N/m with the mesh and the thickness.", "The cut breaks 34.0 Mg–Al (3.14 to 3.17 Å), 11.3 Al–Al (2.68 Å) and 3.8 La–Mg (3.76 Å) bonds per nm², for the two new faces together.", "The slab's two sides differ, so its energy and stress are their means, and any pair of numbers is in the order of the terminations.", "The slab is bare and stoichiometric. A learned potential (PET-OMat) chose its cut and starting positions, from which r²SCAN relaxed it, with its middle held. A reconstruction may have been missed, and no other thickness was tried."], "values": {"mean_surface_energy_J_per_m2": 0.83, "work_function_eV": [3.82, 4.14], "mean_tensile_surface_stress_averaged_over_directions_N_per_m": 1.3, "outer_atoms_move_out_from_slab_middle_A": [{"Mg": -0.21}, {"Al": -0.02}]}, "structure": {"cell": {"a": 5.53, "c": 26.062}, "sites": [["La", "3a", 0, 0, 0], ["Mg", "6c", 0, 0, 0.1443], ["Al", "3b", 0, 0, 0.5], ["Al", "6c", 0, 0, 0.3349], ["Al", "18h", 0.1644, 0.8356, 0.2487]], "relaxed_in": "r²SCAN", "starting_structure": "a calculated one from the Alexandria database", "slab": {"atoms": 24, "thickness_A": 17.4, "surface_cell": {"a": 5.53, "b": 5.53, "gamma": 120.0}}}, "ground_state": {"method": "r²SCAN", "program": "dft", "energy_above_hull_meV_per_atom": 22, "magnetic_order": "none"}, "notes_on_the_results": {"notes": ["Another cut of this face gives 0.93 J/m², as the mean of its two sides.", "Another cut of this face gives 1.02 J/m²."]}, "run_times": {"this_property": ["The learned potential PET-OMat, first guess at the structure, which DFT may not use (12 atoms): 6 s on 4 vCPUs (AMD EPYC).", "The learned potential PET-OMat, screening and relaxations of candidate slabs, 4 runs (at most 112 atoms): from 36 s (1 face) to 4.9 min (12 faces) on 16 vCPUs, summing to 7.8 min.", "r²SCAN relaxation in a fixed cell, 6 runs (cell with vacuum): from 10 s (24 atoms, 49 k-points, 4 steps) to 89 s (72 atoms, 16 k-points, 5 steps) on 16 vCPUs, summing to 3.9 min.", "r²SCAN single point, 11 runs: from 12 s (12 atoms, 840 k-points) to 77 s (48 atoms, 60 k-points, cell with vacuum) on 16 vCPUs, summing to 6.1 min.", "Together these used 4.8 vCPU-hours.", "These runs were for 6 cuts of its faces together."]}}